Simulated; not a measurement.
{"step": "SiHI* → SiI* + H*", "face": "TiSi(210)", "about": "Part of a network of reactions for the thermal atomic layer deposition of TiSi on itself. The slab was cut from the crystal at rev-vdW-DF2's lattice (a = 6.520, b = 3.632, c = 4.994 Å), and is 8.2 Å thick, with its lowest 56% of atoms held and Si outermost. In rev-vdW-DF2 it had the lowest surface energy of 38 endings of 9 low-index faces that aren't polar, each in its smallest cell, at chemical potentials midway between those of the film's equilibria with its two neighbouring solids. In rev-vdW-DF2's tests of this slab with Cl, CO and an adatom, a finer k-mesh than the energies' moved an energy of adsorption by up to 0.005 eV (0.3%), a wider cell (where the site was the same) by 0.006 eV (0.4%), and more held layers by 0.03 eV (1.6%), where the percentages are of those energies' mean size.", "method": "Plane-wave PAW DFT in our DFT code. rev-vdW-DF2 made the structures and vibrations, from starts that learned potentials proposed, and r²SCAN+rVV10, optB88-vdW and RPBE are single points on those structures. optB88-vdW is close kin to rev-vdW-DF2, so their agreement shows little, and RPBE has no dispersion, so it binds large fragments too weakly. A star marks what is adsorbed. Each fragment is alone in its cell on a clean face, where a film that grows is crowded and rough. Energies are electronic, with no zero-point energy unless they say so. The slab is Ti32Si32, with its lowest 36 atoms held, in a cell of 0.97 nm² by 25 Å, with a dipole correction. Its k-mesh is 2×2 shifted for structures and 3×3 shifted for energies, which are extrapolated from a Gaussian smearing of 0.2 eV. Each energy had a search for lower electronic states. rev-vdW-DF2's also tested for a magnet, and the other methods have spin only where it found one. Wavenumbers are with the slab held still, so by the reduced mass the stretch of a bond to one of its atoms is too low, by up to about half where that atom is much the lighter. Reactants and products are each at their lowest found, and apart, from runs that aren't among those timed here. Atoms count as bonded within 1.22 times the sum of their covalent radii plus 0.1 Å, and hollows of different stacking aren't told apart.", "search": "The learned potential PET-MAD began 18 scans and 40 guesses with the bonds half made, and refined the lowest, which it also tried at 24 other places. Another learned potential climbed from 32 copies of the lowest tops. DFT tried 3 of the lowest paths, and a lower one may exist. Moves between sites and conformers are taken to be faster than the step. One calculator jumped between all these structures, which is the likely cause of any warning on its trajectory's energy.", "known_errors": ["Against 15 barriers of small molecules on Ru, Rh, Ir and NiAl, derived from measurements (three are those of functionals that match molecular beams, one of them RPBE), the mean absolute error was 0.41 eV (46% of the mean size) in rev-vdW-DF2, 0.50 (55%) in r²SCAN+rVV10, 0.35 (39%) in optB88-vdW and 0.16 (18%) in RPBE. On average rev-vdW-DF2 put the 7 from the gas 0.56 eV (77%) too low, the 5 splittings on the surface 0.29 eV (31%) too low and the 3 recombinations 0.28 eV (22%) too high. In rev-vdW-DF2, 29 differences between them of over 0.2 eV (0.87 on average) were 58% off, and 86% had the right sign. So rev-vdW-DF2 missed our pass mark (0.2 eV and 25%, with differences under 50% off and 85% right in sign). RPBE met it. Trends between faces are barely tested. No measured case had a halogen, a precursor or a large ligand, or was on Mo or a silicide.", "A random 162 steps were searched again on PET-MAD alone, about three times as hard and from another seed. In rev-vdW-DF2 its top was over 0.1 eV lower (about 14% of a typical barrier) in 24, and that much higher in 11. Only 10 of the lower ones were converged saddles that lead to the products, and those were at most 0.5 eV lower.", "As a test of the program alone, VASP made r²SCAN+rVV10 single points on the same structures for 1099 steps of smaller fragments without spin. Its barriers differed from our DFT code's by a mean 0.004 eV (0.6% of their mean size), and by at most 0.03."], "outcome": "The top is a saddle that was converged on DFT's forces, with a negative curvature along its mode. DFT relaxations from its two sides gave the structures before and after it. Those could stop at 0.05 eV/Å, so either may be a shelf and no true minimum.", "top_above_the_reactants_eV": {"rev-vdW-DF2": 0.44, "r²SCAN+rVV10": 0.5, "optB88-vdW": 0.47, "RPBE": 0.44, "range": "0.06 eV, 13% of their mean size (0.06 eV without RPBE)"}, "reaction_energy_eV": {"rev-vdW-DF2": 0.26, "r²SCAN+rVV10": 0.3, "optB88-vdW": 0.28, "RPBE": 0.29, "range": "0.04 eV, 14% of their mean size (0.04 eV without RPBE)", "signs": "agree"}, "rates": {"about": "By transition-state theory, at kT/h over the highest in free energy of the top and the two sides, with no tunnelling, diffusion or count of equivalent paths. Where two fragments meet, a constant is per site, and is to be multiplied by both coverages. The adsorbate's atoms vibrate harmonically on a rigid slab, with imaginary modes and those under 50 cm⁻¹ raised to that, which understates the entropy of what is loosely bound.", "°C": [200, 300, 400], "forward": {"rev-vdW-DF2_zero_point_change_to_the_top_eV": -0.09, "rev-vdW-DF2_prefactor_over_the_top_at_300_°C_per_s": "1.5e+13", "log10_rate_constant_per_s": {"rev-vdW-DF2": [9.4, 10.1, 10.7], "r²SCAN+rVV10": [8.7, 9.6, 10.2], "optB88-vdW": [9.1, 9.9, 10.4], "RPBE": [9.4, 10.1, 10.6], "range": [0.7, 0.5, 0.5], "range_without_RPBE": [0.7, 0.5, 0.5]}}, "backward": {"rev-vdW-DF2_zero_point_change_to_the_top_eV": -0.06, "rev-vdW-DF2_prefactor_over_the_top_at_300_°C_per_s": "1.1e+13", "log10_rate_constant_per_s": {"rev-vdW-DF2": [11.7, 12.0, 12.2], "r²SCAN+rVV10": [11.5, 11.8, 12.0], "optB88-vdW": [11.6, 11.9, 12.2], "RPBE": [12.0, 12.2, 12.4], "range": [0.5, 0.4, 0.4], "range_without_RPBE": [0.2, 0.2, 0.2]}}}, "in_rev-vdW-DF2": {"apart": {"SiHI*": "Si to 2 Si and 2 Ti; H to 1 Ti; I to 1 Ti", "H*": "H to 1 Si and 2 Ti", "SiI*": "Si to 1 Si and 2 Ti; I to 1 Ti"}, "along_the_path": {"before": {"eV_against_the_top_on_the_structures_mesh": -0.43, "parting_Si1–H2_Å": 1.58, "bonded": "Si to 2 Si and 2 Ti; H to 1 Ti; I to 1 Ti"}, "top": {"eV_against_the_top_on_the_structures_mesh": 0.0, "parting_Si1–H2_Å": 2.07, "bonded": "Si to 2 Si and 2 Ti; H to 1 Ti; I to 1 Ti"}, "after": {"eV_against_the_top_on_the_structures_mesh": -0.18, "parting_Si1–H2_Å": 2.75, "bonded": "Si to 1 Si and 2 Ti; H to 1 Si and 2 Ti; I to 1 Ti"}}, "at_the_top": {"bonds_to_the_slab_Å": {"Si1–Ti(s)": [2.5, 2.64], "Si1–Si(s)": [2.58, 2.87], "H2–Ti(s)": [1.88], "I3–Ti(s)": [2.8]}, "own_bonds_Å": {"Si1–I3": 2.84}, "bader_charge_e": -0.84, "bader_charges_e": {"Si1": -0.02, "H2": -0.4, "I3": -0.43}, "work_function_eV": {"clean": 4.59, "with_it": 4.8}, "d_band_centre_of_the_bonded_atoms_when_clean_eV": 1.03, "largest_move_of_a_slab_atom_Å": 0.21, "wavenumbers_cm-1": "719i 36 47 97 155 192 267 517 1265", "structure_Å": "Si1 0.00 0.00 1.26; H2 1.82 0.87 0.80; I3 0.03 -2.56 2.48; Si(s) -0.96 -1.20 -0.82; Ti(s) 1.38 0.04 -0.83; Ti(s) -1.59 1.36 -0.35; Si(s) 0.63 2.46 -0.07; Ti(s) 0.67 -3.04 -0.21"}}, "run_times": ["a search for a fragment's poses with the learned potential PET-MAD (67 atoms): 100 s on 16 vCPUs (AMD EPYC).", "a search for a step's saddles with the learned potential PET-MAD (67 atoms): 1,084 s on 16 vCPUs (Intel Xeon).", "rev-vdW-DF2 search for a saddle and its ends in our DFT code, with the learned potential PET-MAD choosing the steps (67 atoms): 1,073 s on 16 vCPUs (Intel Xeon).", "rev-vdW-DF2 relaxation of a slab in our DFT code (64 atoms): 52 s on 16 vCPUs (Intel Xeon).", "rev-vdW-DF2 single point on a slab in our DFT code, with a search for lower electronic states, 3 runs (64 to 67 atoms): 60 to 273 s each on 16 vCPUs (AMD EPYC, Intel Xeon).", "r²SCAN+rVV10 single point on a slab in our DFT code, with a search for lower electronic states, 2 runs (64 to 67 atoms): 99 to 346 s each on 16 vCPUs (AMD EPYC, Intel Xeon).", "optB88-vdW single point on a slab in our DFT code, with a search for lower electronic states, 2 runs (64 to 67 atoms): 30 to 72 s each on 16 vCPUs (AMD EPYC, Intel Xeon).", "RPBE single point on a slab in our DFT code, with a search for lower electronic states, 2 runs (64 to 67 atoms): 31 to 32 s each on 16 vCPUs (AMD EPYC, Intel Xeon).", "searches for saddles and their ends with a learned potential, and not DFT (67 atoms): 15 s on one shared H100.", "rev-vdW-DF2 force constants of an adsorbate by finite differences in our DFT code (67 atoms): 156 s on 16 vCPUs (AMD EPYC)."]}